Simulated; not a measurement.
{"material": "amorphous Hf₀.₉Er₀.₁O₁.₉₅ on GaN", "family": "amorphous insulators on GaN and silicon carbide", "design": {"channel": "GaN", "host": "Hf", "guest": "Er", "share": 0.1, "nitrogen": 0}, "what": "one periodic stack of amorphous Hf₀.₉Er₀.₁O₁.₉₅ and GaN(0001), with two interfaces", "formula": "Er4Ga120Hf32H18N120O79", "method": "Quenched from the melt with the learned potential PET-MAD, and partly relaxed in r²SCAN (our DFT code) with the channel's inner planes held. The barriers use this stack's line-up, HSE06 edges for the channel, and dielectric-dependent PBE0 edges for the vibrating glass. The channel is two mirrored halves, whose backs are capped with hydrogen and face each other across a gap.", "check_against_measurements": {"summary": "Barriers for holes were compared with 18 photoemission values from three groups, mostly of simple oxides on GaN. A change of insulator within one group's values was 0.63 eV off, against 1.03 eV for predicting no change, but among the metal oxides alone it was hardly better than predicting no change. Barriers for electrons failed the same check (1.6 eV off, no better than no change), and oxynitrides, the interface's own dipole and the other properties are unchecked.", "properties": {"barrier for holes": {"bar": "missed, with an error in a change of 0.63 eV, where 0.5 was allowed and predicting no change gives 1.03", "least_change_taken_as_resolved": "0.65 eV"}}, "failed": {"barrier for electrons": "an error in a change of 1.63 eV, against a bar of 0.50 and 1.60 for predicting no change"}}, "known_limit": "Against 12 measured cases on GaN and SiC, ten of this method's conduction edges were within about 0.8 eV, as often high as low. MgO's was about 3 eV too low, and that of an oxide of Al and Ti 1.5 eV too high. So a change in the barrier for electrons between insulators was no better than predicting none. Where our DFT code holds a lanthanide's 4f shell in the core, it uses pslibrary's PAW files with an added f projector. That projector was set by agreement with VASP, so a repeat in VASP isn't wholly independent.", "caveats": ["The learned potential treated Er as Y. DFT has Er with its 4f shell in the core, so the edges leave out any 4f levels.", "By our own rule, a cell is partly crystallised if its cations' strongest Bragg peak is over half a perfect crystal's. Glassy ones have 0.15 to 0.4 of it, and some lie between.", "The hybrid's gaps of these glasses can miss those of real films by about 2 eV either way. Silica's is 9.9 eV against a measured 8.9 (Afanas'ev and Stesmans, 2000), and MgO's barriers on GaN are 2.3 eV for holes and 0.1 for electrons, against a measured 1.2 and 2.8 (Supardan and colleagues, 2019)."], "against_photoemission": "This very pair wasn't compared. In the check's HfO₂ on GaN, the barrier for holes is 0.31 eV above the median of 2 series of measurements (whose values span 1.3 eV). This design may miss by another amount.", "quench_ps": 13.8, "partly_crystallised": false, "strongest_bragg_peak_of_the_cations": 0.31, "barriers_ev": {"electrons": 2.151, "holes": 0.777}, "r2scan_gap_at_one_k_point_ev": 2.37, "largest_force_left_ev_angstrom": 0.115, "structure_from_learned_potential": {"lattice_angstrom": [[9.567, 5.524, 0.0], [-9.567, 5.524, 0.0], [0.0, 0.0, 44.546]], "sites_fractional": [["Ga", 0.9908, 0.4941, 0.6299], ["Ga", 0.1643, 0.8306, 0.63], ["Ga", 0.9973, 0.9993, 0.6308], ["Ga", 0.1628, 0.3305, 0.6282], ["Ga", 0.329, 0.6617, 0.6293], ["Ga", 0.3289, 0.1621, 0.6293], ["Ga", 0.4923, 0.4939, 0.63], ["Ga", 0.6647, 0.8296, 0.6291], ["Ga", 0.4923, 0.988, 0.6294], ["Ga", 0.6593, 0.3317, 0.6283], ["Ga", 0.8304, 0.6642, 0.6298], ["Ga", 0.8307, 0.166, 0.6282], ["N", 0.1607, 0.6617, 0.6161], ["N", 0.3306, 0.9959, 0.6156], ["N", 0.1633, 0.1633, 0.6154], ["N", 0.3291, 0.4965, 0.6148], ["N", 0.497, 0.8252, 0.6143], ["N", 0.4923, 0.3292, 0.6147], ["N", 0.6614, 0.6605, 0.6163], ["N", 0.8314, 0.9988, 0.6151], ["N", 0.6595, 0.1614, 0.6162], ["N", 0.8276, 0.4978, 0.6146], ["N", 0.9983, 0.833, 0.6158], ["N", 0.9962, 0.3321, 0.6149], ["Ga", 0.1659, 0.6661, 0.5719], ["Ga", 0.3331, 0.9994, 0.5715], ["Ga", 0.1662, 0.1659, 0.5715], ["Ga", 0.3333, 0.4999, 0.5713], ["Ga", 0.4998, 0.8321, 0.5711], ["Ga", 0.4988, 0.333, 0.5712], ["Ga", 0.666, 0.6656, 0.5718], ["Ga", 0.8336, 0.9998, 0.5714], ["Ga", 0.6655, 0.1658, 0.5717], ["Ga", 0.833, 0.5002, 0.5712], ["Ga", 0.0, 0.8337, 0.5719], ["Ga", 0.9997, 0.3337, 0.5711], ["N", 0.0, 0.5, 0.5572], ["N", 0.1667, 0.8333, 0.5572], ["N", 0.0, 0.0, 0.5572], ["N", 0.1667, 0.3333, 0.5572], ["N", 0.3333, 0.6667, 0.5572], ["N", 0.3333, 0.1667, 0.5572], ["N", 0.5, 0.5, 0.5572], ["N", 0.6667, 0.8333, 0.5572], ["N", 0.5, 0.0, 0.5572], ["N", 0.6667, 0.3333, 0.5572], ["N", 0.8333, 0.6667, 0.5572], ["N", 0.8333, 0.1667, 0.5572], ["Ga", 0.0, 0.5, 0.5132], ["Ga", 0.1667, 0.8333, 0.5132], ["Ga", 0.0, 0.0, 0.5132], ["Ga", 0.1667, 0.3333, 0.5132], ["Ga", 0.3333, 0.6667, 0.5132], ["Ga", 0.3333, 0.1667, 0.5132], ["Ga", 0.5, 0.5, 0.5132], ["Ga", 0.6667, 0.8333, 0.5132], ["Ga", 0.5, 0.0, 0.5132], ["Ga", 0.6667, 0.3333, 0.5132], ["Ga", 0.8333, 0.6667, 0.5132], ["Ga", 0.8333, 0.1667, 0.5132], ["N", 0.1667, 0.6667, 0.4989], ["N", 0.3333, 1.0, 0.4989], ["N", 0.1667, 0.1667, 0.4989], ["N", 0.3333, 0.5, 0.4989], ["N", 0.5, 0.8333, 0.4989], ["N", 0.5, 0.3333, 0.4989], ["N", 0.6667, 0.6667, 0.4989], ["N", 0.8333, 1.0, 0.4989], ["N", 0.6667, 0.1667, 0.4989], ["N", 0.8333, 0.5, 0.4989], ["N", 0.0, 0.8333, 0.4989], ["N", 1.0, 0.3333, 0.4989], ["Ga", 0.1667, 0.6667, 0.4549], ["Ga", 0.3333, 1.0, 0.4549], ["Ga", 0.1667, 0.1667, 0.4549], ["Ga", 0.3333, 0.5, 0.4549], ["Ga", 0.5, 0.8333, 0.4549], ["Ga", 0.5, 0.3333, 0.4549], ["Ga", 0.6667, 0.6667, 0.4549], ["Ga", 0.8333, 1.0, 0.4549], ["Ga", 0.6667, 0.1667, 0.4549], ["Ga", 0.8333, 0.5, 0.4549], ["Ga", 0.0, 0.8333, 0.4549], ["Ga", 1.0, 0.3333, 0.4549], ["N", 0.0, 0.5, 0.4406], ["N", 0.1667, 0.8333, 0.4406], ["N", 0.0, 0.0, 0.4406], ["N", 0.1667, 0.3333, 0.4406], ["N", 0.3333, 0.6667, 0.4406], ["N", 0.3333, 0.1667, 0.4406], ["N", 0.5, 0.5, 0.4406], ["N", 0.6667, 0.8333, 0.4406], ["N", 0.5, 0.0, 0.4406], ["N", 0.6667, 0.3333, 0.4406], ["N", 0.8333, 0.6667, 0.4406], ["N", 0.8333, 0.1667, 0.4406], ["Ga", 0.0, 0.5, 0.3966], ["Ga", 0.1667, 0.8333, 0.3966], ["Ga", 0.0, 0.0, 0.3966], ["Ga", 0.1667, 0.3333, 0.3966], ["Ga", 0.3333, 0.6667, 0.3966], ["Ga", 0.3333, 0.1667, 0.3966], ["Ga", 0.5, 0.5, 0.3966], ["Ga", 0.6667, 0.8333, 0.3966], ["Ga", 0.5, 0.0, 0.3966], ["Ga", 0.6667, 0.3333, 0.3966], ["Ga", 0.8333, 0.6667, 0.3966], ["Ga", 0.8333, 0.1667, 0.3966], ["N", 0.1667, 0.6667, 0.3823], ["N", 0.3333, 1.0, 0.3823], ["N", 0.1667, 0.1667, 0.3823], ["N", 0.3333, 0.5, 0.3823], ["N", 0.5, 0.8333, 0.3823], ["N", 0.5, 0.3333, 0.3823], ["N", 0.6667, 0.6667, 0.3823], ["N", 0.8333, 1.0, 0.3823], ["N", 0.6667, 0.1667, 0.3823], ["N", 0.8333, 0.5, 0.3823], ["N", 0.0, 0.8333, 0.3823], ["N", 1.0, 0.3333, 0.3823], ["H", 0.3333, 1.0, 0.3594], ["H", 0.1667, 0.1667, 0.3594], ["H", 0.3333, 0.5, 0.3594], ["H", 0.5, 0.8333, 0.3594], ["H", 0.6667, 0.6667, 0.3594], ["H", 0.6667, 0.1667, 0.3594], ["H", 0.8333, 0.5, 0.3594], ["H", 0.0, 0.8333, 0.3594], ["H", 1.0, 0.3333, 0.3594], ["Ga", 0.0051, 0.5047, 0.0006], ["Ga", 0.1736, 0.8336, 0.0031], ["Ga", 0.0078, 0.0027, 0.002], ["Ga", 0.1717, 0.3421, 0.002], ["Ga", 0.3477, 0.6715, 0.9993], ["Ga", 0.3378, 0.1721, 0.0001], ["Ga", 0.5055, 0.5027, 0.9998], ["Ga", 0.6749, 0.8409, 0.9995], ["Ga", 0.5047, 0.0068, 0.9981], ["Ga", 0.6716, 0.3359, 0.0006], ["Ga", 0.8395, 0.6698, 0.0017], ["Ga", 0.8456, 0.175, 0.9975], ["N", 0.1763, 0.6658, 0.0146], ["N", 0.3385, 0.0062, 0.0146], ["N", 0.1717, 0.1731, 0.0145], ["N", 0.342, 0.505, 0.0152], ["N", 0.5095, 0.8428, 0.014], ["N", 0.5055, 0.3374, 0.0146], ["N", 0.671, 0.6714, 0.0136], ["N", 0.8402, 0.0062, 0.0138], ["N", 0.6753, 0.1695, 0.0128], ["N", 0.8376, 0.5022, 0.0152], ["N", 0.0058, 0.8353, 0.016], ["N", 0.0039, 0.3382, 0.0149], ["Ga", 0.168, 0.6656, 0.0584], ["Ga", 0.3349, 0.0015, 0.0583], ["Ga", 0.1677, 0.1676, 0.0585], ["Ga", 0.3349, 0.5013, 0.0586], ["Ga", 0.5012, 0.835, 0.0578], ["Ga", 0.5008, 0.3342, 0.0583], ["Ga", 0.6668, 0.6673, 0.058], ["Ga", 0.8337, 0.0011, 0.058], ["Ga", 0.668, 0.1665, 0.0574], ["Ga", 0.8338, 0.4999, 0.0587], ["Ga", 0.0005, 0.8334, 0.0592], ["Ga", 0.9997, 0.3334, 0.0584], ["N", 0.0, 0.5, 0.0727], ["N", 0.1667, 0.8333, 0.0727], ["N", 0.0, 0.0, 0.0727], ["N", 0.1667, 0.3333, 0.0727], ["N", 0.3333, 0.6667, 0.0727], ["N", 0.3333, 0.1667, 0.0727], ["N", 0.5, 0.5, 0.0727], ["N", 0.6667, 0.8333, 0.0727], ["N", 0.5, 0.0, 0.0727], ["N", 0.6667, 0.3333, 0.0727], ["N", 0.8333, 0.6667, 0.0727], ["N", 0.8333, 0.1667, 0.0727], ["Ga", 0.0, 0.5, 0.1166], ["Ga", 0.1667, 0.8333, 0.1166], ["Ga", 0.0, 0.0, 0.1166], ["Ga", 0.1667, 0.3333, 0.1166], ["Ga", 0.3333, 0.6667, 0.1166], ["Ga", 0.3333, 0.1667, 0.1166], ["Ga", 0.5, 0.5, 0.1166], ["Ga", 0.6667, 0.8333, 0.1166], ["Ga", 0.5, 0.0, 0.1166], ["Ga", 0.6667, 0.3333, 0.1166], ["Ga", 0.8333, 0.6667, 0.1166], ["Ga", 0.8333, 0.1667, 0.1166], ["N", 0.1667, 0.6667, 0.131], ["N", 0.3333, 1.0, 0.131], ["N", 0.1667, 0.1667, 0.131], ["N", 0.3333, 0.5, 0.131], ["N", 0.5, 0.8333, 0.131], ["N", 0.5, 0.3333, 0.131], ["N", 0.6667, 0.6667, 0.131], ["N", 0.8333, 1.0, 0.131], ["N", 0.6667, 0.1667, 0.131], ["N", 0.8333, 0.5, 0.131], ["N", 0.0, 0.8333, 0.131], ["N", 1.0, 0.3333, 0.131], ["Ga", 0.1667, 0.6667, 0.1749], ["Ga", 0.3333, 1.0, 0.1749], ["Ga", 0.1667, 0.1667, 0.1749], ["Ga", 0.3333, 0.5, 0.1749], ["Ga", 0.5, 0.8333, 0.1749], ["Ga", 0.5, 0.3333, 0.1749], ["Ga", 0.6667, 0.6667, 0.1749], ["Ga", 0.8333, 1.0, 0.1749], ["Ga", 0.6667, 0.1667, 0.1749], ["Ga", 0.8333, 0.5, 0.1749], ["Ga", 0.0, 0.8333, 0.1749], ["Ga", 1.0, 0.3333, 0.1749], ["N", 0.0, 0.5, 0.1893], ["N", 0.1667, 0.8333, 0.1893], ["N", 0.0, 0.0, 0.1893], ["N", 0.1667, 0.3333, 0.1893], ["N", 0.3333, 0.6667, 0.1893], ["N", 0.3333, 0.1667, 0.1893], ["N", 0.5, 0.5, 0.1893], ["N", 0.6667, 0.8333, 0.1893], ["N", 0.5, 0.0, 0.1893], ["N", 0.6667, 0.3333, 0.1893], ["N", 0.8333, 0.6667, 0.1893], ["N", 0.8333, 0.1667, 0.1893], ["Ga", 0.0, 0.5, 0.2332], ["Ga", 0.1667, 0.8333, 0.2332], ["Ga", 0.0, 0.0, 0.2332], ["Ga", 0.1667, 0.3333, 0.2332], ["Ga", 0.3333, 0.6667, 0.2332], ["Ga", 0.3333, 0.1667, 0.2332], ["Ga", 0.5, 0.5, 0.2332], ["Ga", 0.6667, 0.8333, 0.2332], ["Ga", 0.5, 0.0, 0.2332], ["Ga", 0.6667, 0.3333, 0.2332], ["Ga", 0.8333, 0.6667, 0.2332], ["Ga", 0.8333, 0.1667, 0.2332], ["N", 0.1667, 0.6667, 0.2476], ["N", 0.3333, 1.0, 0.2476], ["N", 0.1667, 0.1667, 0.2476], ["N", 0.3333, 0.5, 0.2476], ["N", 0.5, 0.8333, 0.2476], ["N", 0.5, 0.3333, 0.2476], ["N", 0.6667, 0.6667, 0.2476], ["N", 0.8333, 1.0, 0.2476], ["N", 0.6667, 0.1667, 0.2476], ["N", 0.8333, 0.5, 0.2476], ["N", 0.0, 0.8333, 0.2476], ["N", 1.0, 0.3333, 0.2476], ["H", 0.3333, 1.0, 0.2705], ["H", 0.1667, 0.1667, 0.2705], ["H", 0.3333, 0.5, 0.2705], ["H", 0.5, 0.8333, 0.2705], ["H", 0.6667, 0.6667, 0.2705], ["H", 0.6667, 0.1667, 0.2705], ["H", 0.8333, 0.5, 0.2705], ["H", 0.0, 0.8333, 0.2705], ["H", 1.0, 0.3333, 0.2705], ["O", 0.3989, 0.0198, 0.8339], ["O", 0.4562, 0.015, 0.8941], ["Hf", 0.0692, 0.362, 0.8197], ["O", 0.4952, 0.5048, 0.9573], ["O", 0.3846, 0.6432, 0.728], ["Hf", 0.2497, 0.925, 0.867], ["O", 0.1856, 0.3795, 0.9609], ["Hf", 0.4959, 0.1118, 0.7499], ["O", 0.6639, 0.1258, 0.7679], ["O", 0.5327, 0.2773, 0.7815], ["O", 0.6986, 0.6944, 0.7277], ["O", 0.1446, 0.3698, 0.7265], ["O", 0.3849, 0.3459, 0.8432], ["O", 0.8326, 0.1768, 0.6706], ["Hf", 0.7787, 0.3379, 0.7006], ["O", 0.9526, 0.9247, 0.9058], ["O", 0.6957, 0.8501, 0.6703], ["O", 0.0139, 0.1084, 0.7758], ["O", 0.8524, 0.6898, 0.6712], ["O", 0.3635, 0.253, 0.8994], ["Hf", 0.8681, 0.7648, 0.8745], ["O", 0.8444, 0.8661, 0.8367], ["Hf", 0.0562, 0.3994, 0.928], ["O", 0.2032, 0.909, 0.9102], ["O", 0.1752, 0.6616, 0.7974], ["O", 0.7553, 0.0095, 0.8998], ["Hf", 0.8229, 0.495, 0.934], ["O", 0.732, 0.1897, 0.8587], ["Hf", 0.6109, 0.0014, 0.8732], ["Hf", 0.2093, 0.2496, 0.8678], ["O", 0.4866, 0.7833, 0.9016], ["Hf", 0.3181, 0.3445, 0.935], ["O", 0.8939, 0.3911, 0.9048], ["O", 0.6628, 0.4003, 0.9017], ["O", 0.0118, 0.8356, 0.717], ["Hf", 0.828, 0.1113, 0.7636], ["O", 0.9679, 0.4697, 0.8389], ["Hf", 0.3108, 0.4857, 0.6985], ["O", 0.384, 0.9549, 0.7772], ["O", 0.9328, 0.6696, 0.9077], ["O", 0.5691, 0.8943, 0.835], ["Hf", 0.0506, 0.0172, 0.811], ["Hf", 0.5605, 0.4749, 0.8704], ["O", 0.5962, 0.3279, 0.8462], ["O", 0.4847, 0.016, 0.9573], ["O", 0.1681, 0.8098, 0.9625], ["Hf", 0.2006, 0.0105, 0.7037], ["O", 0.9272, 0.2965, 0.7868], ["Hf", 0.8661, 0.0139, 0.9337], ["Er", 0.7, 0.5029, 0.7636], ["O", 0.4849, 0.9294, 0.669], ["O", 0.858, 0.666, 0.9606], ["Hf", 0.5693, 0.7371, 0.7532], ["Hf", 0.0304, 0.8341, 0.937], ["Hf", 0.7913, 0.3853, 0.8641], ["Hf", 0.475, 0.3197, 0.6982], ["O", 0.7041, 0.851, 0.9562], ["Hf", 0.4289, 0.2078, 0.8195], ["O", 0.7697, 0.5768, 0.8527], ["Hf", 0.013, 0.6644, 0.8154], ["Hf", 0.225, 0.2623, 0.7582], ["Hf", 0.6655, 0.0043, 0.6926], ["O", 0.4571, 0.4655, 0.6715], ["Hf", 0.5526, 0.6834, 0.9307], ["O", 0.6837, 0.6698, 0.8999], ["O", 0.4592, 0.7274, 0.7909], ["O", 0.3529, 0.1705, 0.7309], ["O", 0.0025, 0.0127, 0.6727], ["O", 0.0091, 0.984, 0.9608], ["O", 0.6436, 0.3463, 0.6691], ["O", 0.5492, 0.8861, 0.7264], ["O", 0.1563, 0.6543, 0.72], ["O", 0.89, 0.2642, 0.7261], ["Er", 0.045, 0.4848, 0.7554], ["O", 0.2517, 0.16, 0.7938], ["O", 0.8895, 0.5432, 0.784], ["O", 0.0443, 0.8464, 0.7978], ["O", 0.6267, 0.6305, 0.786], ["O", 0.0506, 0.7827, 0.8555], ["O", 0.0449, 0.184, 0.8373], ["O", 0.7229, 0.9058, 0.7783], ["O", 0.2084, 0.4364, 0.8557], ["O", 0.1249, 0.267, 0.9087], ["O", 0.8943, 0.1851, 0.956], ["O", 0.4038, 0.6986, 0.9592], ["O", 0.6125, 0.1414, 0.7082], ["O", 0.3456, 0.2041, 0.9587], ["Hf", 0.3409, 0.6209, 0.874], ["Hf", 0.3755, 0.8327, 0.8088], ["O", 0.8315, 0.009, 0.7188], ["O", 0.5225, 0.6293, 0.8503], ["O", 0.3293, 0.1544, 0.6714], ["O", 0.2018, 0.3998, 0.7856], ["O", 0.9826, 0.4861, 0.9588], ["Hf", 0.8376, 0.8324, 0.6991], ["Er", 0.3404, 0.827, 0.9319], ["Er", 0.4992, 0.1883, 0.9275], ["O", 0.1732, 0.8292, 0.6719], ["O", 0.153, 0.3316, 0.6698], ["O", 0.412, 0.5059, 0.9025], ["O", 0.2034, 0.5773, 0.9095], ["O", 0.3302, 0.9476, 0.7198], ["O", 0.9495, 0.4844, 0.6708], ["Hf", 0.6454, 0.7706, 0.8181], ["O", 0.6286, 0.3563, 0.7262], ["O", 0.1197, 0.1291, 0.7222], ["O", 0.2933, 0.7621, 0.8547], ["O", 0.8832, 0.5151, 0.726], ["Hf", 0.3515, 0.7903, 0.7044], ["Hf", 0.0076, 0.6648, 0.6962], ["Hf", 0.0075, 0.1973, 0.6997], ["O", 0.1904, 0.0651, 0.8509], ["O", 0.3199, 0.6426, 0.6707], ["O", 0.3989, 0.4103, 0.7283], ["O", 0.6691, 0.3406, 0.9591]]}, "structure_after_r2scan": {"lattice_angstrom": [[9.567, 5.524, 0.0], [-9.567, 5.524, 0.0], [0.0, 0.0, 44.546]], "sites_fractional": [["Ga", 0.9902, 0.4951, 0.6304], ["Ga", 0.1634, 0.8308, 0.6304], ["Ga", 0.9967, 0.9999, 0.6312], ["Ga", 0.162, 0.331, 0.6286], ["Ga", 0.3281, 0.6621, 0.6295], ["Ga", 0.3284, 0.1625, 0.6296], ["Ga", 0.4912, 0.4942, 0.6304], ["Ga", 0.6641, 0.8304, 0.6296], ["Ga", 0.492, 0.9889, 0.6295], ["Ga", 0.6588, 0.3323, 0.6286], ["Ga", 0.8297, 0.6648, 0.6303], ["Ga", 0.83, 0.1664, 0.6286], ["N", 0.16, 0.6623, 0.6162], ["N", 0.3298, 0.9962, 0.6157], ["N", 0.1629, 0.164, 0.6155], ["N", 0.3284, 0.4969, 0.6149], ["N", 0.4964, 0.8259, 0.6145], ["N", 0.4917, 0.3297, 0.6148], ["N", 0.6608, 0.6611, 0.6165], ["N", 0.8309, 0.9995, 0.6153], ["N", 0.6592, 0.1621, 0.6162], ["N", 0.8271, 0.4985, 0.6149], ["N", 0.9976, 0.8334, 0.6161], ["N", 0.9954, 0.3329, 0.6151], ["Ga", 0.1657, 0.6661, 0.5721], ["Ga", 0.3329, 0.9995, 0.5717], ["Ga", 0.166, 0.166, 0.5717], ["Ga", 0.3332, 0.4999, 0.5715], ["Ga", 0.4998, 0.8321, 0.5713], ["Ga", 0.4987, 0.3331, 0.5714], ["Ga", 0.6659, 0.6656, 0.5721], ["Ga", 0.8336, 0.9999, 0.5717], ["Ga", 0.6654, 0.1659, 0.5718], ["Ga", 0.833, 0.5004, 0.5715], ["Ga", 0.9999, 0.8337, 0.5722], ["Ga", 0.9997, 0.3339, 0.5714], ["N", 0.0, 0.5, 0.5572], ["N", 0.1667, 0.8333, 0.5572], ["N", 0.0, 0.0, 0.5572], ["N", 0.1667, 0.3333, 0.5572], ["N", 0.3333, 0.6667, 0.5572], ["N", 0.3333, 0.1667, 0.5572], ["N", 0.5, 0.5, 0.5572], ["N", 0.6667, 0.8333, 0.5572], ["N", 0.5, 0.0, 0.5572], ["N", 0.6667, 0.3333, 0.5572], ["N", 0.8333, 0.6667, 0.5572], ["N", 0.8333, 0.1667, 0.5572], ["Ga", 0.0, 0.5, 0.5132], ["Ga", 0.1667, 0.8333, 0.5132], ["Ga", 0.0, 0.0, 0.5132], ["Ga", 0.1667, 0.3333, 0.5132], ["Ga", 0.3333, 0.6667, 0.5132], ["Ga", 0.3333, 0.1667, 0.5132], ["Ga", 0.5, 0.5, 0.5132], ["Ga", 0.6667, 0.8333, 0.5132], ["Ga", 0.5, 0.0, 0.5132], ["Ga", 0.6667, 0.3333, 0.5132], ["Ga", 0.8333, 0.6667, 0.5132], ["Ga", 0.8333, 0.1667, 0.5132], ["N", 0.1667, 0.6667, 0.4989], ["N", 0.3333, 1.0, 0.4989], ["N", 0.1667, 0.1667, 0.4989], ["N", 0.3333, 0.5, 0.4989], ["N", 0.5, 0.8333, 0.4989], ["N", 0.5, 0.3333, 0.4989], ["N", 0.6667, 0.6667, 0.4989], ["N", 0.8333, 1.0, 0.4989], ["N", 0.6667, 0.1667, 0.4989], ["N", 0.8333, 0.5, 0.4989], ["N", 0.0, 0.8333, 0.4989], ["N", 1.0, 0.3333, 0.4989], ["Ga", 0.1667, 0.6667, 0.4549], ["Ga", 0.3333, 1.0, 0.4549], ["Ga", 0.1667, 0.1667, 0.4549], ["Ga", 0.3333, 0.5, 0.4549], ["Ga", 0.5, 0.8333, 0.4549], ["Ga", 0.5, 0.3333, 0.4549], ["Ga", 0.6667, 0.6667, 0.4549], ["Ga", 0.8333, 1.0, 0.4549], ["Ga", 0.6667, 0.1667, 0.4549], ["Ga", 0.8333, 0.5, 0.4549], ["Ga", 0.0, 0.8333, 0.4549], ["Ga", 1.0, 0.3333, 0.4549], ["N", 0.0, 0.5, 0.4406], ["N", 0.1667, 0.8333, 0.4406], ["N", 0.0, 0.0, 0.4406], ["N", 0.1667, 0.3333, 0.4406], ["N", 0.3333, 0.6667, 0.4406], ["N", 0.3333, 0.1667, 0.4406], ["N", 0.5, 0.5, 0.4406], ["N", 0.6667, 0.8333, 0.4406], ["N", 0.5, 0.0, 0.4406], ["N", 0.6667, 0.3333, 0.4406], ["N", 0.8333, 0.6667, 0.4406], ["N", 0.8333, 0.1667, 0.4406], ["Ga", 0.0, 0.5, 0.3966], ["Ga", 0.1667, 0.8333, 0.3966], ["Ga", 0.0, 0.0, 0.3966], ["Ga", 0.1667, 0.3333, 0.3966], ["Ga", 0.3333, 0.6667, 0.3966], ["Ga", 0.3333, 0.1667, 0.3966], ["Ga", 0.5, 0.5, 0.3966], ["Ga", 0.6667, 0.8333, 0.3966], ["Ga", 0.5, 0.0, 0.3966], ["Ga", 0.6667, 0.3333, 0.3966], ["Ga", 0.8333, 0.6667, 0.3966], ["Ga", 0.8333, 0.1667, 0.3966], ["N", 0.1667, 0.6667, 0.3823], ["N", 0.3333, 1.0, 0.3823], ["N", 0.1667, 0.1667, 0.3823], ["N", 0.3333, 0.5, 0.3823], ["N", 0.5, 0.8333, 0.3823], ["N", 0.5, 0.3333, 0.3823], ["N", 0.6667, 0.6667, 0.3823], ["N", 0.8333, 1.0, 0.3823], ["N", 0.6667, 0.1667, 0.3823], ["N", 0.8333, 0.5, 0.3823], ["N", 0.0, 0.8333, 0.3823], ["N", 1.0, 0.3333, 0.3823], ["H", 0.3333, 1.0, 0.3594], ["H", 0.1667, 0.1667, 0.3594], ["H", 0.3333, 0.5, 0.3594], ["H", 0.5, 0.8333, 0.3594], ["H", 0.6667, 0.6667, 0.3594], ["H", 0.6667, 0.1667, 0.3594], ["H", 0.8333, 0.5, 0.3594], ["H", 0.0, 0.8333, 0.3594], ["H", 1.0, 0.3333, 0.3594], ["Ga", 0.0034, 0.5033, 0.0004], ["Ga", 0.1722, 0.8325, 0.0025], ["Ga", 0.0064, 0.0013, 0.0017], ["Ga", 0.1703, 0.3416, 0.0017], ["Ga", 0.3457, 0.6708, 0.9989], ["Ga", 0.3368, 0.1714, 0.9999], ["Ga", 0.5038, 0.5018, 0.9997], ["Ga", 0.6735, 0.8394, 0.9993], ["Ga", 0.503, 0.0057, 0.9978], ["Ga", 0.6699, 0.3347, 0.0003], ["Ga", 0.8384, 0.6686, 0.0016], ["Ga", 0.8441, 0.1732, 0.9975], ["N", 0.1748, 0.6649, 0.0144], ["N", 0.3371, 0.0053, 0.0144], ["N", 0.1706, 0.1724, 0.0142], ["N", 0.3408, 0.5046, 0.0151], ["N", 0.5084, 0.8419, 0.0138], ["N", 0.5043, 0.3367, 0.0145], ["N", 0.67, 0.6704, 0.0135], ["N", 0.839, 0.0045, 0.0138], ["N", 0.6739, 0.1684, 0.0128], ["N", 0.8363, 0.5009, 0.0151], ["N", 0.005, 0.8345, 0.0158], ["N", 0.0025, 0.337, 0.0148], ["Ga", 0.1679, 0.6656, 0.0582], ["Ga", 0.3346, 0.0013, 0.0581], ["Ga", 0.1676, 0.1676, 0.0582], ["Ga", 0.3347, 0.5013, 0.0584], ["Ga", 0.5012, 0.835, 0.0576], ["Ga", 0.5006, 0.334, 0.0582], ["Ga", 0.6666, 0.6672, 0.0579], ["Ga", 0.8335, 0.0009, 0.0578], ["Ga", 0.6678, 0.1663, 0.0572], ["Ga", 0.8337, 0.4997, 0.0585], ["Ga", 0.0005, 0.8334, 0.059], ["Ga", 0.9995, 0.3333, 0.0583], ["N", 0.0, 0.5, 0.0727], ["N", 0.1667, 0.8333, 0.0727], ["N", 0.0, 0.0, 0.0727], ["N", 0.1667, 0.3333, 0.0727], ["N", 0.3333, 0.6667, 0.0727], ["N", 0.3333, 0.1667, 0.0727], ["N", 0.5, 0.5, 0.0727], ["N", 0.6667, 0.8333, 0.0727], ["N", 0.5, 0.0, 0.0727], ["N", 0.6667, 0.3333, 0.0727], ["N", 0.8333, 0.6667, 0.0727], ["N", 0.8333, 0.1667, 0.0727], ["Ga", 0.0, 0.5, 0.1166], ["Ga", 0.1667, 0.8333, 0.1166], ["Ga", 0.0, 0.0, 0.1166], ["Ga", 0.1667, 0.3333, 0.1166], ["Ga", 0.3333, 0.6667, 0.1166], ["Ga", 0.3333, 0.1667, 0.1166], ["Ga", 0.5, 0.5, 0.1166], ["Ga", 0.6667, 0.8333, 0.1166], ["Ga", 0.5, 0.0, 0.1166], ["Ga", 0.6667, 0.3333, 0.1166], ["Ga", 0.8333, 0.6667, 0.1166], ["Ga", 0.8333, 0.1667, 0.1166], ["N", 0.1667, 0.6667, 0.131], ["N", 0.3333, 1.0, 0.131], ["N", 0.1667, 0.1667, 0.131], ["N", 0.3333, 0.5, 0.131], ["N", 0.5, 0.8333, 0.131], ["N", 0.5, 0.3333, 0.131], ["N", 0.6667, 0.6667, 0.131], ["N", 0.8333, 1.0, 0.131], ["N", 0.6667, 0.1667, 0.131], ["N", 0.8333, 0.5, 0.131], ["N", 0.0, 0.8333, 0.131], ["N", 1.0, 0.3333, 0.131], ["Ga", 0.1667, 0.6667, 0.1749], ["Ga", 0.3333, 1.0, 0.1749], ["Ga", 0.1667, 0.1667, 0.1749], ["Ga", 0.3333, 0.5, 0.1749], ["Ga", 0.5, 0.8333, 0.1749], ["Ga", 0.5, 0.3333, 0.1749], ["Ga", 0.6667, 0.6667, 0.1749], ["Ga", 0.8333, 1.0, 0.1749], ["Ga", 0.6667, 0.1667, 0.1749], ["Ga", 0.8333, 0.5, 0.1749], ["Ga", 0.0, 0.8333, 0.1749], ["Ga", 1.0, 0.3333, 0.1749], ["N", 0.0, 0.5, 0.1893], ["N", 0.1667, 0.8333, 0.1893], ["N", 0.0, 0.0, 0.1893], ["N", 0.1667, 0.3333, 0.1893], ["N", 0.3333, 0.6667, 0.1893], ["N", 0.3333, 0.1667, 0.1893], ["N", 0.5, 0.5, 0.1893], ["N", 0.6667, 0.8333, 0.1893], ["N", 0.5, 0.0, 0.1893], ["N", 0.6667, 0.3333, 0.1893], ["N", 0.8333, 0.6667, 0.1893], ["N", 0.8333, 0.1667, 0.1893], ["Ga", 0.0, 0.5, 0.2332], ["Ga", 0.1667, 0.8333, 0.2332], ["Ga", 0.0, 0.0, 0.2332], ["Ga", 0.1667, 0.3333, 0.2332], ["Ga", 0.3333, 0.6667, 0.2332], ["Ga", 0.3333, 0.1667, 0.2332], ["Ga", 0.5, 0.5, 0.2332], ["Ga", 0.6667, 0.8333, 0.2332], ["Ga", 0.5, 0.0, 0.2332], ["Ga", 0.6667, 0.3333, 0.2332], ["Ga", 0.8333, 0.6667, 0.2332], ["Ga", 0.8333, 0.1667, 0.2332], ["N", 0.1667, 0.6667, 0.2476], ["N", 0.3333, 1.0, 0.2476], ["N", 0.1667, 0.1667, 0.2476], ["N", 0.3333, 0.5, 0.2476], ["N", 0.5, 0.8333, 0.2476], ["N", 0.5, 0.3333, 0.2476], ["N", 0.6667, 0.6667, 0.2476], ["N", 0.8333, 1.0, 0.2476], ["N", 0.6667, 0.1667, 0.2476], ["N", 0.8333, 0.5, 0.2476], ["N", 0.0, 0.8333, 0.2476], ["N", 1.0, 0.3333, 0.2476], ["H", 0.3333, 1.0, 0.2705], ["H", 0.1667, 0.1667, 0.2705], ["H", 0.3333, 0.5, 0.2705], ["H", 0.5, 0.8333, 0.2705], ["H", 0.6667, 0.6667, 0.2705], ["H", 0.6667, 0.1667, 0.2705], ["H", 0.8333, 0.5, 0.2705], ["H", 0.0, 0.8333, 0.2705], ["H", 1.0, 0.3333, 0.2705], ["O", 0.3937, 0.0155, 0.8345], ["O", 0.4526, 0.0145, 0.8949], ["Hf", 0.0623, 0.3582, 0.8198], ["O", 0.4909, 0.5042, 0.9574], ["O", 0.3826, 0.6443, 0.7276], ["Hf", 0.241, 0.9184, 0.8666], ["O", 0.1826, 0.3787, 0.9608], ["Hf", 0.4904, 0.1085, 0.7503], ["O", 0.6573, 0.1233, 0.7692], ["O", 0.5273, 0.278, 0.7818], ["O", 0.6963, 0.695, 0.7281], ["O", 0.139, 0.371, 0.7271], ["O", 0.3765, 0.3397, 0.8431], ["O", 0.8293, 0.1773, 0.6708], ["Hf", 0.7759, 0.3402, 0.7011], ["O", 0.9464, 0.9195, 0.9054], ["O", 0.6917, 0.8509, 0.6708], ["O", 0.0071, 0.1068, 0.7759], ["O", 0.8484, 0.6893, 0.6717], ["O", 0.3632, 0.2544, 0.8994], ["Hf", 0.8596, 0.7581, 0.8742], ["O", 0.8353, 0.8603, 0.8369], ["Hf", 0.0539, 0.399, 0.9275], ["O", 0.1988, 0.9039, 0.9099], ["O", 0.167, 0.6566, 0.7967], ["O", 0.7453, 0.0041, 0.9004], ["Hf", 0.8188, 0.4913, 0.9338], ["O", 0.7287, 0.1846, 0.8588], ["Hf", 0.6028, 0.9968, 0.8732], ["Hf", 0.2012, 0.244, 0.8677], ["O", 0.479, 0.7808, 0.9013], ["Hf", 0.3142, 0.3425, 0.935], ["O", 0.8895, 0.3877, 0.9047], ["O", 0.6576, 0.3952, 0.902], ["O", 0.0087, 0.8372, 0.7173], ["Hf", 0.8216, 0.1098, 0.7639], ["O", 0.9606, 0.4653, 0.8389], ["Hf", 0.3059, 0.485, 0.699], ["O", 0.3765, 0.9552, 0.778], ["O", 0.9269, 0.6653, 0.9074], ["O", 0.5606, 0.888, 0.8351], ["Hf", 0.0429, 0.0127, 0.8108], ["Hf", 0.5511, 0.4663, 0.8707], ["O", 0.586, 0.3181, 0.8471], ["O", 0.4799, 0.0155, 0.9571], ["O", 0.1661, 0.8084, 0.962], ["Hf", 0.1977, 0.0114, 0.7041], ["O", 0.9233, 0.2962, 0.7866], ["Hf", 0.8627, 0.0113, 0.9333], ["Er", 0.6919, 0.4983, 0.7643], ["O", 0.4828, 0.9324, 0.6692], ["O", 0.856, 0.663, 0.9607], ["Hf", 0.5649, 0.7355, 0.7531], ["Hf", 0.0262, 0.8305, 0.9364], ["Hf", 0.7841, 0.3792, 0.8642], ["Hf", 0.4721, 0.3198, 0.6985], ["O", 0.7011, 0.8478, 0.9561], ["Hf", 0.4219, 0.2023, 0.8196], ["O", 0.7598, 0.5686, 0.8529], ["Hf", 0.0051, 0.6585, 0.8151], ["Hf", 0.2198, 0.2614, 0.7588], ["Hf", 0.6617, 0.0059, 0.6932], ["O", 0.4528, 0.4647, 0.6717], ["Hf", 0.5466, 0.6816, 0.9304], ["O", 0.6767, 0.6655, 0.9001], ["O", 0.4529, 0.725, 0.7905], ["O", 0.3516, 0.171, 0.731], ["O", 0.9999, 0.0129, 0.6729], ["O", 0.0056, 0.9807, 0.9606], ["O", 0.6402, 0.3442, 0.6692], ["O", 0.5454, 0.8878, 0.7268], ["O", 0.1531, 0.6536, 0.7206], ["O", 0.8839, 0.2635, 0.7265], ["Er", 0.0377, 0.4829, 0.7556], ["O", 0.2438, 0.1538, 0.7937], ["O", 0.8788, 0.5359, 0.7845], ["O", 0.0343, 0.8403, 0.798], ["O", 0.6186, 0.6256, 0.7858], ["O", 0.0425, 0.7763, 0.8553], ["O", 0.0381, 0.1796, 0.8372], ["O", 0.7171, 0.903, 0.7787], ["O", 0.2004, 0.4307, 0.8562], ["O", 0.1195, 0.2618, 0.9091], ["O", 0.8893, 0.1803, 0.9562], ["O", 0.3984, 0.6998, 0.9588], ["O", 0.6091, 0.1434, 0.7089], ["O", 0.3445, 0.2032, 0.9585], ["Hf", 0.3353, 0.6178, 0.8736], ["Hf", 0.3687, 0.8285, 0.8086], ["O", 0.8283, 0.0099, 0.719], ["O", 0.5143, 0.6231, 0.8504], ["O", 0.326, 0.1534, 0.6715], ["O", 0.197, 0.3968, 0.7864], ["O", 0.9793, 0.483, 0.9587], ["Hf", 0.8337, 0.8324, 0.6995], ["Er", 0.3391, 0.8302, 0.9316], ["Er", 0.4956, 0.1875, 0.9273], ["O", 0.1701, 0.8281, 0.6723], ["O", 0.1489, 0.3308, 0.6699], ["O", 0.405, 0.5042, 0.9029], ["O", 0.1995, 0.5765, 0.9095], ["O", 0.3259, 0.9464, 0.7203], ["O", 0.9473, 0.4866, 0.6713], ["Hf", 0.6374, 0.7652, 0.818], ["O", 0.6277, 0.362, 0.7262], ["O", 0.1177, 0.131, 0.7223], ["O", 0.2851, 0.7566, 0.8541], ["O", 0.8821, 0.5159, 0.7269], ["Hf", 0.3472, 0.7902, 0.7044], ["Hf", 0.0045, 0.6657, 0.6973], ["Hf", 0.0041, 0.1984, 0.7002], ["O", 0.183, 0.0598, 0.8509], ["O", 0.3151, 0.6418, 0.6707], ["O", 0.393, 0.4089, 0.7286], ["O", 0.6643, 0.337, 0.959]]}, "definitions": "The barrier for holes is the channel's valence edge less the insulator's, and that for electrons is the insulator's conduction edge less the channel's. By our own rule, the glass's valence edge passes over one filled level for every 20 anions, which in oxides usually puts it 0.2 to 0.7 eV under the highest, and with nitrogen can put it further. Its conduction edge passes over up to as many empty levels that are spread over fewer than ten atoms.", "run_times": ["r²SCAN and HSE06 on the channel's crystal in our DFT code (4 atoms): 11 s on 16 vCPUs (Intel Xeon).", "melt, quench and vibrations of the glass with PET-MAD, 6 runs (103 atoms): 1,896 to 2,025 s each on 4 vCPUs (AMD EPYC).", "r²SCAN relaxation of the glass in our DFT code, 6 runs (103 atoms): 362 to 1,810 s each on 16 vCPUs (Intel Xeon).", "levels of the glass in our DFT code, once with HSE06 and twice with dielectric-dependent PBE0, 6 runs (103 atoms): 726 to 2,652 s each on 16 vCPUs (Intel Xeon).", "melt and quench of the insulator on the channel with PET-MAD, 10 runs (283 atoms): 1,047 to 1,320 s each on 16 vCPUs (AMD EPYC, Intel Xeon).", "r²SCAN relaxation of the stack in our DFT code, 10 runs (373 atoms): 425 to 1,900 s each on 16 vCPUs (AMD EPYC, Intel Xeon)."]}